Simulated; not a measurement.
{"formula": "La5Pd5Ag2", "space_group": "C2/m", "property": "Bader charges", "method": {"name": "r²SCAN, with Bader's analysis of the density", "program": "our DFT code", "known_error": "In our tests on over 100 crystals, our DFT code's and VASP's mean charges of an element differed by 0.01 e in the median, and by about 0.3 e at most, in perchlorates, where our DFT code's match a calculation with all the electrons."}, "notes": ["Sites are numbered by element in the order of the structure's list, and are given only where an element's atoms differ by 0.05 e or more.", "A Bader charge is not an oxidation state: in a salt it's usually smaller, and in an alloy it also counts how the atoms share the space.", "Our own script averages the atoms' charges, and gives any maximum of the density on a bond between two like atoms of a non-metal or metalloid to those atoms.", "Electrons between the atoms, as in an electride, count as an atom's unless the density has a maximum there."], "values": {"mean_charges_e": {"La": 1.44, "Pd": -1.18, "Ag": -0.67}, "charges_of_unlike_sites_e": {"La1": 1.5, "La2": 1.47, "La3": 1.39, "Pd1": -1.08, "Pd2": -1.03, "Pd3": -1.37}, "mean_basin_volumes_Å3": {"La": 23.2, "Pd": 27.0, "Ag": 23.5}}, "structure": {"cell": {"a": 15.438, "b": 4.142, "c": 11.423, "beta": 125.29}, "sites": [["La", "2a", 0, 0, 0], ["La", "4i", 0.1047, 0, 0.4297], ["La", "4i", 0.1861, 0, 0.8232], ["Pd", "2d", 0, 0.5, 0.5], ["Pd", "4i", 0.281, 0, 0.3381], ["Pd", "4i", 0.4211, 0, 0.1165], ["Ag", "4i", 0.3599, 0, 0.7481]], "relaxed_in": "r²SCAN", "starting_structure": "a calculated one from the Alexandria database"}, "ground_state": {"method": "r²SCAN", "program": "our DFT code", "energy_above_hull_meV_per_atom": 74, "magnetic_order": "none"}, "run_times": {"this_property": ["Our DFT code, r²SCAN single point with Bader charges (12 atoms, 300 k-points): 15 s on 16 vCPUs (AMD EPYC)."]}}